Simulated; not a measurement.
{"formula": "Ba2YbReO6", "space_group": "Fm-3m", "property": "surface energy and work function", "of": {"face": "(1 1 1)", "terminations": ["Yb, with BaO3 at 1.26 Å beneath it as cut", "BaO3, with Re at 1.15 Å beneath it as cut"]}, "method": {"name": "r²SCAN on a slab", "program": "dft", "known_error": "In our r²SCAN tests on four faces of Fe and Ni, work functions were 0.25 to 1.0 eV too low, and Fe's mean surface energy matched measurement; other magnets' are untested."}, "notes": ["The slab was started in the crystal's magnetic order, and no other was tried at the face.", "Its f electrons can settle in other orbitals than the crystal's, which isn't checked directly. In our tests that moved a metal's surface energy by about 0.1 J/m², and made an oxide's far too high.", "The surface stress is rough: in our test on one face of a metal, it went from 0.8 to 1.9 N/m with the mesh and the thickness.", "The moments are sizes, for each element's outermost atoms, however deep those lie. Each is within a sphere whose radius is about 0.4 of its atom's shortest bond, so a change in that bond at the face changes the value by that alone.", "The cut breaks 19.9 Ba–O (2.94 to 2.96 Å) and 10.0 Yb–O (2.22 Å) bonds per nm², for the two new faces together.", "The slab's two sides differ, so its energy and stress are their means, and any pair of numbers is in the order of the terminations.", "The slab is bare and stoichiometric. A learned potential (PET-OMat) chose its cut and starting positions, from which r²SCAN relaxed it, with its middle held. A reconstruction may have been missed, and no other thickness was tried.", "The values leave out spin–orbit coupling.", "The remaining notes are on the crystal's structure and ground state.", "r²SCAN binds trivalent Yb too weakly, by about 0.6 eV for each Yb atom beyond its usual error, and divalent YbCl₂ by 0.4, in our tests against measurement. It also puts Yb's filled 4f levels too high, which narrows the gap of a compound of divalent Yb or closes it.", "r²SCAN can give a metal moments that are too large, or that the real one lacks, and can choose the wrong order."], "caution": "Some of these results are doubtful; see the notes after them.", "values": {"mean_surface_energy_J_per_m2": 1.25, "work_function_eV": [2.44, 2.34], "mean_tensile_surface_stress_averaged_over_directions_N_per_m": 1.2, "outer_atoms_move_out_from_slab_middle_A": [{"Yb": -0.1}, {"O": -0.11, "Ba": -0.13}], "moment_within_spheres_of_topmost_atoms_μB": [{"Yb": 0.32, "Re": 1.01}, {"Yb": 0.63, "Re": 0.01}], "their_moment_within_spheres_in_the_crystal_μB": [{"Yb": 0.62, "Re": 0.68}, {"Yb": 0.62, "Re": 0.68}]}, "structure": {"cell": {"a": 8.34}, "sites": [["Ba", "8c", 0.25, 0.25, 0.25], ["Yb", "4a", 0, 0, 0], ["Re", "4b", 0.5, 0.5, 0.5], ["O", "24e", 0.2663, 0, 0]], "relaxed_in": "r²SCAN", "starting_structure": "a calculated one from the Materials Project", "slab": {"atoms": 60, "thickness_A": 14.4, "surface_cell": {"a": 5.88, "b": 10.24, "gamma": 90.0}}}, "ground_state": {"method": "r²SCAN", "program": "dft", "energy_above_hull_meV_per_atom": 0, "magnetic_order": "antiferromagnetic", "kind_of_order_is_decided_in_this_method": false}, "notes_on_the_results": {"notes": ["Those differ slightly, which adds to the error of any difference between the runs, and can by itself fail a check.", "Another cut of this face gives 1.28 J/m².", "The remaining notes are on the crystal's structure and ground state.", "The magnetic order is undecided, since the lowest states are too close to rank with confidence.", "In its magnetic order, a distortion strains the crystal by up to 0.5% and shifts atoms by up to 0.02 Å, which is averaged out in the structure that is given.", "With an open 4f shell on Yb, the crystal may really have a gap: in our tests r²SCAN left none in NaYbS₂, to which HSE06 gave 2.2 eV.", "The ground state leaves out spin–orbit coupling, which is strong on Re, and can change or remove the moments, and with them the order and any gap.", "A further run with spin–orbit coupling ended with markedly other moments than the ground state's, which may or may not be the coupling's doing."]}, "run_times": {"this_property": ["The learned potential PET-OMat, first guess at the structure, which DFT may not use (20 atoms): 10 s on 4 vCPUs (AMD EPYC).", "The learned potential PET-OMat, screening and relaxations of candidate slabs, 4 runs: from 1.7 min (at most 96 atoms, 1 face) to 4.5 min (at most 96 atoms, 5 faces) on 16 vCPUs (AMD EPYC), summing to 11 min.", "r²SCAN relaxation in a fixed cell, with its SCF unconverged, 2 runs (40 atoms, spin-polarised, cell with vacuum): 13 min (49 k-points) and 15 min (35 k-points) on 16 vCPUs (AMD EPYC).", "r²SCAN relaxation in a fixed cell, 2 runs (40 atoms, spin-polarised, cell with vacuum): 45 min (49 k-points, 6 steps) and 62 min (35 k-points, 7 steps) on 32 vCPUs (AMD EPYC).", "r²SCAN single point, with its SCF unconverged, 2 runs (40 atoms, spin-polarised, cell with vacuum): 22 min (100 k-points) and 28 min (70 k-points) on 16 vCPUs (AMD EPYC).", "r²SCAN single point, 2 runs (40 atoms, spin-polarised, cell with vacuum): 29 min (100 k-points) and 43 min (70 k-points) on 32 vCPUs.", "r²SCAN single point, 5 runs (spin-polarised): from 33 s (20 atoms, 800 k-points) to 13 min (60 atoms, 60 k-points, cell with vacuum) on 16 vCPUs (AMD EPYC), summing to 26 min.", "r²SCAN relaxation in a fixed cell, 2 runs (60 atoms, 28 k-points, spin-polarised, cell with vacuum, 7 steps): 6.6 to 7.1 min each on 16 vCPUs (AMD EPYC).", "Together these used 130 vCPU-hours.", "These runs were for 4 cuts of its faces together."]}}